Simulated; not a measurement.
{"formula": "CdSe", "space_group": "P6_3mc", "property": "point defect", "of": {"defect": "Zr on Cd's site"}, "method": {"name": "HSE06 supercell at one k-point, with the atoms relaxed from where r²SCAN+rVV10 left them after a search in PBEsol, and corrected for its size, with r²SCAN+rVV10's changes of energy in a larger supercell of 96 atoms", "program": "VASP 6.6.1, with our DFT code for the band gap and the permittivities, and pydefect 0.10.1 for the correction", "known_error": "Twelve levels of V to Ni in five semiconductors, none an oxide or halide, lay 0.2 eV too near the valence band on average and up to 0.75; those tests had no larger supercell, no relaxation in the hybrid and no 4d or 5d guest. This method failed a later check on impurities of many sorts, though it would have passed without the cases in Ge. It missed 11 of 52 measured levels, and we allowed at most a fifth. With each missed one put at a band edge, it was off by 17% of the gap on average, and a guess of mid-gap by 24%. That leaves out 54 more, which it hadn't settled or hadn't been run for. Of the 33 in hosts other than Ge it missed 2, and was off by 9%, against that guess's 24%."}, "notes": ["Charges from +2 to 0 were calculated, in a supercell of 48 atoms whose images lie 11.1 Å apart. There, at one mean-value k-point, away from Γ, VASP relaxed eleven defect structures with PBEsol, and then, with r²SCAN+rVV10, the best at each charge that the defect held. A relaxation stops, often at its first step in the second functional, once it is predicted to gain under 4 meV more in the first or 8 meV in the second, and that gain is counted. One that runs out of steps may have up to 50 meV left. The size correction (after Kumagai and Oba) uses a static permittivity of 9.4 to 9.9 by axis.", "Where Zr has a partly filled d or f shell, its levels are less sure, since its starting structures and spins come from semilocal functionals, and a hybrid too can misplace such a shell.", "Each charge's spin was chosen at a k-point that splits degenerate levels, and in PBEsol unless another came close there, so a higher one may be the true one. Only the nearest neighbours are listed, so longer bonds may be left out."], "caution": "Some of these results are doubtful; see the notes after them.", "values": {"host_band_gap_eV": 1.58, "stable_charges": [2, 1, 0], "further_charges_may_be_stable": true, "transition_levels": [{"charges": "+2/+1", "above_valence_band_eV": 1.47, "below_conduction_band_eV": 0.11}, {"charges": "+1/0", "above_valence_band_eV": null, "below_conduction_band_eV": null}]}, "structure": {"cell": {"a": 4.317, "c": 7.042}, "sites": [["Cd", "2b", "1/3", "2/3", 0], ["Se", "2b", "1/3", "2/3", 0.3757]], "relaxed_in": "r²SCAN+rVV10", "starting_structure": "a measured one from the Crystallography Open Database"}, "ground_state": {"method": "r²SCAN+rVV10", "program": "our DFT code", "energy_above_hull_meV_per_atom": 0, "magnetic_order": "none"}, "notes_on_the_results": {"notes": ["VASP then relaxed the perfect cell and three of the defect's structures in HSE06, on the same lattice but without dispersion forces. The perfect cell's atoms hardly moved. The valence-band top is the perfect cell's highest level, moved by r²SCAN's step from its k-point to the true top, and the gap of 1.6 eV is HSE06's by our DFT code.", "With r²SCAN+rVV10, VASP also relaxed the states that are stable or nearly so in a larger supercell, of 96 atoms whose images lie 14.1 Å apart, and corrected them likewise. That changed their energies by +0.01 eV at +2 and +0.01 eV at +1. HSE06 wasn't run in that cell, and its energies at those charges are given the same changes.", "As the Fermi level rises through the gap, the defect's charge goes from +2 to +1, then 0. (+2/+1) lies 1.47 eV above the valence-band top and 0.11 eV below the conduction-band bottom. (+1/0) isn't settled: at a charge of 0, a further electron may well be held like the one before it, but this method can't show by how much. It isn't known whether the defect can turn negative.", "Counting from the valence-band top, the study from r²SCAN+rVV10's energies, in the same gap, has (+2/+1) at 1.46 eV; (+1/0) not settled. That study's energy at a charge of +1 isn't plain r²SCAN's, whose self-interaction tends to spread a carrier. The trapped electron's energy is taken from its orbital, as calculated in the same structure without that carrier.", "At a charge of +2, it has 4 Se at 2.54 Å, where Cd had 4 Se at 2.64 Å. At a charge of +1, with one unpaired electron and 87% of the atoms' spin on one Zr, it has 4 Se at 2.61 to 2.64 Å, where Cd had 4 Se at 2.64 Å.", "The defect's own relaxation in HSE06 gained 0.01 eV at +2 and 0.00 eV at +1.", "The functionals r²SCAN+rVV10, HSE06 and DD-RSH-CAM agree that this defect can turn positive (a donor level), and that it is stable at a charge of +2, +1 and 0. A level counts here however deep it is, and needn't dope the crystal. Further charges may be stable in each. The one level that can be compared is (+2/+1): r²SCAN+rVV10, HSE06 and DD-RSH-CAM put it 92%, 93% and 83% of the way up their gaps, and differ by 10% of the gap. Levels that aren't settled in r²SCAN+rVV10, HSE06 or DD-RSH-CAM are left out of this comparison, and the functionals may differ more on those. These results aren't independent: each hybrid starts from r²SCAN+rVV10's structures and spins and tries no other charge, and r²SCAN+rVV10 takes HSE06's band edges.", "Across a series of dopants on Cd's site in this crystal, r²SCAN+rVV10, HSE06 and DD-RSH-CAM agree on the trend of the levels that all three give as values. Among 6 dopants, 11 pairs of those levels have the same charges and lie at least 5% of the gap apart in some functional, and all three put 11 of these pairs in the same order. That leaves out any level that one of them doesn't settle, on which they may agree less. On whether a dopant can turn positive, negative, both or neither anywhere in the gap, they agree for 6 of the 6 whose stable charges all three give.", "The remaining notes are on the crystal's structure and ground state.", "At its size, the gap in r²SCAN+rVV10 is typically 20 to 40% too narrow, by our tests, and can be under half the real one."]}, "run_times": {"this_property": ["Our DFT code, r²SCAN single point, 2 runs (4 atoms): 6 s (108 k-points) and 7 s (486 k-points) on 4 vCPUs (AMD EPYC).", "Our DFT code, r²SCAN single point with band energies, 3 runs (4 atoms): from 5 s (108 k-points, bands at 3 k-points) to 8 s (108 k-points, bands at 64 k-points) on 4 vCPUs (AMD EPYC), summing to 20 s.", "Our DFT code, HSE06 single point (4 atoms, 196 k-points): 13 s on 16 vCPUs (AMD EPYC).", "Our DFT code, r²SCAN DFPT Γ-point phonons, permittivity and Born charges with their ground state (4 atoms, 245 k-points, 700-point k-mesh for the density and further k-points of its own for the field's response): 83 s on 4 vCPUs (AMD EPYC).", "pydefect, finite-size charge corrections, 19 runs: 1 to 4 s each on 4 vCPUs (AMD EPYC), summing to 41 s.", "Its runs, timed or not, include those on the perfect crystal, and the semilocal search for the defect's structures."]}}